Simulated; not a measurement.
{"material": "ZrAs on 4H-SiC(000-1)", "family": "contacts to silicon carbide", "design": {"semiconductor": "4H-SiC", "face": "(000-1)", "contact": "ZrAs"}, "name": "ZrAs on 4H-SiC(000-1)", "semiconductor": "4H-SiC", "semiconductor_face": "(000-1)", "contact": "ZrAs", "contact_structure": "relaxed from COD 9008970", "contact_space_group": "P6_3/mmc", "spin": "none, so any magnetic order is left out", "terminating_element": null, "segregated_element": null, "method": "Periodic cells of alternating semiconductor and contact, each with two interfaces and its own orientation of the contact, which takes the strain. The learned potential PET-MAD chose each cell's endings and arrangement. Our DFT code then relaxed all but the semiconductor's middle in r²SCAN (PAW, 480 eV). A barrier joins r²SCAN's Fermi level to the bulk's HSE06 band edges through the electrostatic potential in that middle, with spin–orbit coupling in the valence edge. It is the named face's, and the interface energy is the mean of that face's and the opposite one's. The interface energy is against the bulk semiconductor and the strained contact, whose strain energy is the learned potential's, at the chemical potentials given, which are in the middle of any range that is left free, and against the pure element for any added atoms. That with no reservoir has each cell at the potentials that favour it least, of those that the two crystals allow. A relaxation has settled once its forces are under 0.12 eV/Å and the next step promises under 0.03 eV, or once they are under 0.35 eV/Å and two steps have gained under 0.03 eV.", "check_against_measurements": {"summary": "This method failed its comparison with measurements on such contacts. Against 8 published barriers of cleanly laid or reacted contacts on bare 6H-SiC, it was 0.39 eV off (root mean square), and 0.18 eV too high on average. Seven more, on oxygen-covered 3C-SiC, were 0.71 eV too low. Over all 15, the difference between two contacts was 0.51 eV off, which is worse than the 0.41 eV of predicting none, and had the right sign in only 12 of 23 pairs that differ by 0.2 eV or more. Most compounds, and interface energies, are unchecked. The calculated gaps are 0.11 to 0.14 eV under the measured ones in Hara's thesis (Kyoto University). So these values are this method's, and aren't known to be a real contact's.", "properties": {}}, "notes": ["with one cell, the barrier is that of the arrangement found, and another search could give a different one", "on this polar face the barrier is rough, as the potential's slope in the semiconductor's middle is followed in a straight line to the face", "arsenic's chemical potential is against its layers as r²SCAN relaxed them, which lie much further apart than in grey arsenic", "every interface is clean and at 0 K; the search lets the outer 3 to 4 Å of each crystal mix, which for a reactive metal can take up most or all of the contact, as that may be only 11 Å thick", "the search is short and can miss the lowest arrangement, and the barriers have no image lowering or band bending", "the k-mesh is shifted to leave out the zone's centre, so states at a band's very edge aren't sampled; a negative barrier means that the Fermi level lies in the band, and its size is rough", "VASP supplied the band edges' small steps from the k-mesh to the true extrema, and the spin–orbit shift", "the search could add or remove outer atoms, so the element that meets the contact needn't be the one that usually ends this face"], "electron_barrier_eV": 1.18, "hole_barrier_eV": 1.95, "hse06_band_gap_eV": 3.14, "interface_energy_J_per_m2": 2.03, "interface_energy_with_no_reservoir_J_per_m2": 3.14, "values_are": "means over the cells", "cells_without_a_result": 0, "barrier_standard_error_eV": 0.27, "barrier_standard_error_is": "from the 0.27 eV by which such a contact's cells usually scatter", "chemical_potentials_against_the_elements_eV": {"Si": -0.36, "C": -0.36, "Zr": -1.34, "As": -1.34}, "cells": [{"contact_face": "(0001)", "contact_strains_percent": [6.2, 6.2], "area_angstrom2": 57.4, "formula": "C63As24Si63Zr30", "electron_barrier_eV": 1.18, "hole_barrier_eV": 1.95, "interface_energy_J_per_m2": 2.03, "rough_electron_barrier_at_the_opposite_face_eV": 1.28, "k_mesh": [4, 4, 1], "largest_force_eV_per_angstrom": 0.057, "relaxation_settled": true, "thickest_mixed_layer_angstrom": 0.0, "contact_atoms": 54, "contact_atoms_over_3.6_angstrom_from_the_semiconductors": 42, "structure_from_the_learned_potential": {"lattice_angstrom": [[6.152, 5.327, 0.0], [-7.689, 2.664, 0.0], [-3.087, 1.755, 43.12]], "species": ["Zr", "Zr", "Zr", "Zr", "As", "As", "As", "As", "Zr", "Zr", "Zr", "Zr", "Zr", "Si", "Si", "Si", "Si", "Si", "Si", "Si", "C", "C", "C", "C", "C", "C", "C", "Si", "Si", "Si", "Si", "Si", "Si", "Si", "C", "C", "C", "C", "C", "C", "C", "Si", "Si", "Si", "Si", "Si", "Si", "Si", "C", "C", "C", "C", "C", "C", "C", "Si", "Si", "Si", "Si", "Si", "Si", "Si", "C", "C", "C", "C", "C", "C", "C", "Si", "Si", "Si", "Si", "Si", "Si", "Si", "C", "C", "C", "C", "C", "C", "C", "Si", "Si", "Si", "Si", "Si", "Si", "Si", "C", "C", "C", "C", "C", "C", "C", "Si", "Si", "Si", "Si", "Si", "Si", "Si", "C", "C", "C", "C", "C", "C", "C", "Si", "Si", "Si", "Si", "Si", "Si", "Si", "C", "C", "C", "C", "C", "C", "C", "Si", "Si", "Si", "Si", "Si", "Si", "Si", "C", "C", "C", "C", "C", "C", "C", "Zr", "Zr", "Zr", "Zr", "Zr", "As", "As", "As", "As", "Zr", "Zr", "Zr", "Zr", "As", "As", "As", "As", "Zr", "Zr", "Zr", "Zr", "As", "As", "As", "As", "Zr", "Zr", "Zr", "Zr", "As", "As", "As", "As", "Zr", "Zr", "Zr", "Zr", "As", "As", "As", "As"], "cartesian_positions_angstrom": [[3.092, 3.584, -15.634], [-3.94, 2.163, -15.58], [-0.748, 5.035, -15.577], [0.121, 0.834, -15.575], [-1.523, 2.681, -14.442], [-5.369, 4.079, -14.055], [-2.347, 6.631, -14.035], [1.616, 5.326, -14.025], [0.006, 7.137, -12.814], [-1.501, 0.798, -12.5], [0.074, 3.652, -12.495], [-3.174, 3.568, -12.492], [3.082, 3.549, -12.391], [-1.535, 2.668, -10.384], [0.001, 5.412, -10.392], [-4.681, 2.627, -10.393], [-1.471, 7.956, -10.388], [1.528, 2.634, -10.372], [-3.04, 5.338, -10.372], [3.052, 5.356, -10.373], [-0.005, 3.586, -9.82], [-1.509, 0.882, -9.819], [-3.097, 3.534, -9.82], [3.076, 3.555, -9.789], [-1.537, 6.218, -9.699], [-6.154, 3.554, -9.697], [1.54, 6.22, -9.697], [-0.001, 3.566, -7.898], [-3.085, 3.55, -7.899], [-1.53, 0.888, -7.898], [3.075, 3.555, -7.884], [-1.536, 6.221, -7.839], [1.535, 6.22, -7.839], [-6.152, 3.552, -7.838], [-0.007, 1.79, -7.266], [-1.545, 4.433, -7.267], [-3.065, 1.78, -7.265], [1.536, 4.435, -7.255], [4.606, 4.449, -7.256], [-4.607, 4.445, -7.256], [-0.001, 7.106, -7.221], [-0.003, 1.782, -5.358], [1.537, 4.436, -5.354], [-4.608, 4.443, -5.354], [4.611, 4.445, -5.353], [-3.07, 1.779, -5.358], [-1.539, 4.436, -5.359], [0.001, 7.105, -5.338], [-6.152, 3.558, -4.724], [3.076, 3.553, -4.723], [-3.074, 3.552, -4.723], [-1.542, 6.214, -4.724], [-1.536, 0.891, -4.723], [-0.002, 3.554, -4.723], [1.543, 6.214, -4.724], [-6.152, 3.552, -2.832], [3.076, 3.552, -2.832], [-3.076, 3.552, -2.832], [-1.538, 6.215, -2.832], [-1.538, 0.888, -2.832], [0.0, 3.552, -2.832], [1.538, 6.215, -2.832], [-4.614, 2.664, -2.209], [-3.076, 5.327, -2.209], [-1.538, 2.664, -2.209], [0.0, 5.327, -2.209], [0.0, 0.0, -2.209], [1.538, 2.664, -2.209], [3.076, 5.327, -2.209], [-4.614, 2.664, -0.315], [-3.076, 5.327, -0.315], [-1.538, 2.664, -0.315], [0.0, 5.327, -0.315], [0.0, 0.0, -0.315], [1.538, 2.664, -0.315], [3.076, 5.327, -0.315], [-6.152, 3.552, 0.315], [3.076, 3.552, 0.315], [-3.076, 3.552, 0.315], [-1.538, 6.215, 0.315], [-1.538, 0.888, 0.315], [0.0, 3.552, 0.315], [1.538, 6.215, 0.315], [-6.152, 3.552, 2.203], [3.076, 3.552, 2.203], [-3.076, 3.552, 2.203], [-1.538, 6.215, 2.203], [-1.538, 0.888, 2.203], [0.0, 3.552, 2.203], [1.538, 6.215, 2.203], [0.0, 1.776, 2.826], [1.538, 4.44, 2.826], [-4.614, 4.44, 2.826], [4.614, 4.44, 2.826], [-3.076, 1.776, 2.826], [-1.538, 4.44, 2.826], [0.0, 7.103, 2.826], [-0.002, 1.773, 4.719], [1.539, 4.436, 4.72], [-4.614, 4.439, 4.721], [4.613, 4.442, 4.719], [-3.073, 1.774, 4.72], [-1.54, 4.44, 4.72], [0.002, 7.105, 4.72], [-6.154, 3.553, 5.357], [3.079, 3.551, 5.357], [-3.077, 3.547, 5.356], [-1.539, 6.219, 5.35], [-1.538, 0.887, 5.366], [-0.003, 3.547, 5.35], [1.542, 6.213, 5.35], [-0.005, 3.541, 7.23], [-1.543, 6.22, 7.23], [1.546, 6.212, 7.23], [3.087, 3.548, 7.241], [-6.157, 3.559, 7.241], [-3.082, 3.539, 7.241], [-1.538, 0.885, 7.258], [-0.001, 5.324, 7.811], [-3.062, 5.309, 7.861], [1.544, 2.68, 7.861], [-4.634, 2.656, 7.861], [-1.544, 2.66, 7.882], [0.002, 0.002, 7.882], [3.078, 5.319, 7.882], [0.001, 5.325, 9.659], [-3.028, 5.248, 9.759], [1.582, 2.74, 9.76], [-4.703, 2.659, 9.76], [3.069, 5.28, 9.788], [-1.571, 2.692, 9.788], [-7.645, 2.675, 9.788], [3.174, 3.509, 10.427], [-3.157, 3.486, 10.428], [-6.164, 3.653, 10.428], [-0.014, 3.593, 10.41], [-1.492, 6.203, 10.41], [1.509, 6.178, 10.411], [-1.536, 0.886, 10.434], [0.055, 1.935, 12.089], [-3.238, 1.737, 12.087], [4.73, 4.312, 12.09], [-4.609, 4.439, 12.269], [0.005, 5.324, 12.255], [1.554, 3.612, 13.667], [-5.442, 2.198, 13.662], [-2.253, 4.835, 13.662], [-1.535, 0.888, 14.022], [0.956, 1.344, 15.312], [3.776, 3.822, 15.311], [-3.18, 2.815, 15.311], [0.006, 5.327, 15.418], [-1.565, 7.127, 16.75], [2.355, 5.783, 16.746], [-4.61, 4.437, 16.921], [-0.771, 3.064, 16.745], [-5.401, 2.161, 18.183], [-1.533, 0.886, 18.196], [-2.245, 4.881, 18.182], [1.507, 3.596, 18.182], [0.004, 5.322, 19.841], [3.85, 3.989, 19.819], [-3.073, 2.658, 19.822], [0.775, 1.328, 19.82], [-5.379, 2.217, 21.454], [-1.534, 0.882, 21.455], [-2.305, 4.883, 21.454], [1.544, 3.548, 21.454], [-1.535, 7.101, 22.881], [2.314, 5.77, 22.879], [-4.609, 4.436, 22.86], [-0.764, 3.102, 22.875], [0.005, 5.32, 24.294], [3.838, 3.97, 24.285], [-3.082, 2.68, 24.284], [0.795, 1.332, 24.283], [-5.365, 2.221, 25.931], [-1.535, 0.884, 25.879], [-2.312, 4.888, 25.937], [1.539, 3.536, 25.938]]}, "structure_relaxed_in_r2scan": {"lattice_angstrom": [[6.152, 5.327, 0.0], [-7.689, 2.664, 0.0], [-3.087, 1.756, 43.203]], "species": ["Zr", "Zr", "Zr", "Zr", "As", "As", "As", "As", "Zr", "Zr", "Zr", "Zr", "Zr", "Si", "Si", "Si", "Si", "Si", "Si", "Si", "C", "C", "C", "C", "C", "C", "C", "Si", "Si", "Si", "Si", "Si", "Si", "Si", "C", "C", "C", "C", "C", "C", "C", "Si", "Si", "Si", "Si", "Si", "Si", "Si", "C", "C", "C", "C", "C", "C", "C", "Si", "Si", "Si", "Si", "Si", "Si", "Si", "C", "C", "C", "C", "C", "C", "C", "Si", "Si", "Si", "Si", "Si", "Si", "Si", "C", "C", "C", "C", "C", "C", "C", "Si", "Si", "Si", "Si", "Si", "Si", "Si", "C", "C", "C", "C", "C", "C", "C", "Si", "Si", "Si", "Si", "Si", "Si", "Si", "C", "C", "C", "C", "C", "C", "C", "Si", "Si", "Si", "Si", "Si", "Si", "Si", "C", "C", "C", "C", "C", "C", "C", "Si", "Si", "Si", "Si", "Si", "Si", "Si", "C", "C", "C", "C", "C", "C", "C", "Zr", "Zr", "Zr", "Zr", "Zr", "As", "As", "As", "As", "Zr", "Zr", "Zr", "Zr", "As", "As", "As", "As", "Zr", "Zr", "Zr", "Zr", "As", "As", "As", "As", "Zr", "Zr", "Zr", "Zr", "As", "As", "As", "As", "Zr", "Zr", "Zr", "Zr", "As", "As", "As", "As"], "cartesian_positions_angstrom": [[3.098, 3.58, -15.688], [-4.015, 2.191, -15.619], [-0.709, 5.069, -15.608], [0.118, 0.763, -15.609], [-1.527, 2.679, -14.482], [-5.383, 4.098, -14.067], [-2.363, 6.616, -14.052], [1.637, 5.312, -14.052], [0.013, 7.128, -12.856], [-1.481, 0.805, -12.488], [0.05, 3.657, -12.472], [-3.183, 3.532, -12.479], [3.089, 3.543, -12.402], [-1.534, 2.66, -10.407], [-0.006, 5.423, -10.399], [-4.688, 2.608, -10.401], [-1.458, 7.96, -10.404], [1.512, 2.615, -10.38], [-3.02, 5.332, -10.377], [3.048, 5.372, -10.384], [-0.006, 3.59, -9.812], [-1.506, 0.877, -9.807], [-3.1, 3.528, -9.814], [3.076, 3.55, -9.798], [-1.536, 6.221, -9.69], [-6.15, 3.552, -9.686], [1.54, 6.213, -9.686], [-0.003, 3.565, -7.895], [-3.084, 3.543, -7.897], [-1.526, 0.885, -7.894], [3.076, 3.551, -7.893], [-1.538, 6.219, -7.837], [1.538, 6.213, -7.835], [-6.148, 3.552, -7.835], [-0.004, 1.788, -7.258], [-1.545, 4.431, -7.259], [-3.063, 1.775, -7.257], [1.537, 4.429, -7.25], [4.606, 4.446, -7.251], [-4.603, 4.444, -7.251], [0.001, 7.104, -7.215], [-0.003, 1.781, -5.356], [1.537, 4.433, -5.354], [-4.607, 4.442, -5.354], [4.609, 4.444, -5.354], [-3.07, 1.777, -5.356], [-1.54, 4.435, -5.357], [0.0, 7.104, -5.338], [-6.151, 3.557, -4.722], [3.076, 3.552, -4.72], [-3.075, 3.55, -4.721], [-1.542, 6.213, -4.722], [-1.536, 0.89, -4.721], [-0.002, 3.553, -4.721], [1.542, 6.213, -4.722], [-6.152, 3.552, -2.832], [3.076, 3.552, -2.832], [-3.076, 3.552, -2.832], [-1.538, 6.215, -2.832], [-1.538, 0.888, -2.832], [0.0, 3.552, -2.832], [1.538, 6.215, -2.832], [-4.614, 2.664, -2.209], [-3.076, 5.327, -2.209], [-1.538, 2.664, -2.209], [0.0, 5.327, -2.209], [0.0, 0.0, -2.209], [1.538, 2.664, -2.209], [3.076, 5.327, -2.209], [-4.614, 2.664, -0.315], [-3.076, 5.327, -0.315], [-1.538, 2.664, -0.315], [0.0, 5.327, -0.315], [0.0, 0.0, -0.315], [1.538, 2.664, -0.315], [3.076, 5.327, -0.315], [-6.152, 3.552, 0.315], [3.076, 3.552, 0.315], [-3.076, 3.552, 0.315], [-1.538, 6.215, 0.315], [-1.538, 0.888, 0.315], [0.0, 3.552, 0.315], [1.538, 6.215, 0.315], [-6.152, 3.552, 2.203], [3.076, 3.552, 2.203], [-3.076, 3.552, 2.203], [-1.538, 6.215, 2.203], [-1.538, 0.888, 2.203], [0.0, 3.552, 2.203], [1.538, 6.215, 2.203], [0.0, 1.776, 2.826], [1.538, 4.44, 2.826], [-4.614, 4.44, 2.826], [4.614, 4.44, 2.826], [-3.076, 1.776, 2.826], [-1.538, 4.44, 2.826], [0.0, 7.103, 2.826], [-0.002, 1.774, 4.719], [1.539, 4.437, 4.72], [-4.613, 4.439, 4.721], [4.614, 4.442, 4.719], [-3.073, 1.774, 4.719], [-1.54, 4.44, 4.72], [0.002, 7.105, 4.72], [-6.154, 3.554, 5.354], [3.08, 3.552, 5.353], [-3.077, 3.547, 5.354], [-1.538, 6.219, 5.349], [-1.537, 0.887, 5.361], [-0.003, 3.549, 5.348], [1.542, 6.214, 5.348], [-0.003, 3.545, 7.232], [-1.541, 6.221, 7.232], [1.546, 6.215, 7.232], [3.086, 3.553, 7.242], [-6.157, 3.558, 7.243], [-3.078, 3.542, 7.242], [-1.537, 0.886, 7.256], [0.001, 5.327, 7.823], [-3.063, 5.314, 7.857], [1.543, 2.68, 7.855], [-4.629, 2.658, 7.858], [-1.54, 2.661, 7.877], [0.001, 0.002, 7.88], [3.079, 5.325, 7.878], [0.002, 5.326, 9.675], [-3.042, 5.26, 9.753], [1.576, 2.724, 9.752], [-4.689, 2.665, 9.755], [3.066, 5.289, 9.785], [-1.563, 2.689, 9.782], [-7.65, 2.674, 9.788], [3.15, 3.522, 10.409], [-3.137, 3.498, 10.411], [-6.162, 3.633, 10.409], [-0.007, 3.583, 10.407], [-1.504, 6.203, 10.413], [1.513, 6.19, 10.413], [-1.539, 0.888, 10.429], [0.044, 1.923, 12.068], [-3.231, 1.746, 12.057], [4.722, 4.319, 12.055], [-4.615, 4.446, 12.231], [-0.011, 5.301, 12.239], [1.56, 3.587, 13.665], [-5.447, 2.211, 13.64], [-2.288, 4.842, 13.668], [-1.537, 0.883, 14.007], [0.923, 1.366, 15.328], [3.797, 3.858, 15.324], [-3.174, 2.77, 15.311], [0.007, 5.326, 15.333], [-1.551, 7.116, 16.747], [2.326, 5.786, 16.756], [-4.608, 4.431, 16.882], [-0.764, 3.084, 16.749], [-5.403, 2.202, 18.194], [-1.533, 0.883, 18.204], [-2.288, 4.879, 18.178], [1.541, 3.565, 18.185], [0.007, 5.322, 19.83], [3.861, 4.005, 19.822], [-3.064, 2.659, 19.822], [0.768, 1.329, 19.827], [-5.374, 2.218, 21.462], [-1.531, 0.904, 21.463], [-2.309, 4.869, 21.457], [1.538, 3.546, 21.455], [-1.538, 7.104, 22.89], [2.317, 5.763, 22.891], [-4.611, 4.439, 22.853], [-0.769, 3.104, 22.905], [0.003, 5.326, 24.31], [3.841, 3.934, 24.314], [-3.122, 2.704, 24.313], [0.828, 1.346, 24.304], [-5.389, 2.221, 25.961], [-1.543, 0.88, 25.873], [-2.313, 4.875, 25.959], [1.538, 3.546, 25.966]]}}], "notes_on_the_results": {"notes": ["the search could add or remove atoms at the chemical potentials given, as if from a reservoir, and the interface energy includes what that gained; had the two crystals been their only source, with pure elements left over, the same cells would give 3.14 J/m², or less if those elements reacted in turn"]}, "run_times": ["structure search with the learned potential PET-MAD (180 atoms): 1,367 s on 16 vCPUs (AMD EPYC).", "r²SCAN relaxation in our DFT code (180 atoms): 200 s on 16 vCPUs (AMD EPYC).", "r²SCAN single point in our DFT code (180 atoms): 624 s on 16 vCPUs (AMD EPYC)."]}